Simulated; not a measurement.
{"formula": "Nb3ZnC2", "space_group": "P6_3/mmc", "property": "plasma frequency and Fermi velocity", "method": {"name": "r²SCAN", "program": "The DFT code and BoltzTraP2 26.3.1", "known_error": "In our tests on 28 metals, its plasma frequencies missed the measured ones by 13% in the median and were mostly too high, most of all in the magnets Fe and FeSn, at 1.7 and 2.6 times the measured."}, "notes": ["BoltzTraP2 interpolated the bands from 644 irreducible k-points. The sums over the Fermi surface are at 300 K, without spin–orbit coupling. The plasma frequency is Drude's, unscreened. All electrons are taken to have one mean free path λ, which isn't calculated. Correlations that make electrons heavier are left out."], "values": {"plasma_frequency_eV": 3.11, "rms_fermi_velocity_1e5_m_per_s": 3.67, "resistivity_times_mean_free_path_1e-16_ohm_m2": 19.4, "lowest_plasma_frequency_eV": 2.37, "highest_plasma_frequency_eV": 3.43, "resistivity_times_mean_free_path_along_best_axis_1e-16_ohm_m2": 16.2, "resistivity_times_mean_free_path_along_worst_axis_1e-16_ohm_m2": 32.4}, "structure": {"cell": {"a": 3.171, "c": 18.566}, "sites": [["Nb", "2a", 0, 0, 0], ["Nb", "4f", "1/3", "2/3", 0.1326], ["Zn", "2b", 0, 0, 0.25], ["C", "4f", "1/3", "2/3", 0.5722]], "relaxed_in": "r²SCAN", "starting_structure": "a calculated one from the Open Quantum Materials Database"}, "ground_state": {"method": "r²SCAN", "program": "dft", "energy_above_hull_meV_per_atom": 74, "magnetic_order": "none"}, "notes_on_the_results": {"notes": ["The plasma frequency is 3.43 eV in the ab plane and 2.37 along c, with a root mean square of 3.11. On their own k-mesh, these sums have 0.37 states per eV and atom at the Fermi level.", "The resistivity times λ is 16.2 × 10⁻¹⁶ Ω m² in the ab plane and 32.4 along c, with a harmonic mean of 19.4."]}, "run_times": {"this_property": ["r²SCAN single point with band energies (12 atoms, 432 k-points, bands at 54 k-points): 15 s on 4 vCPUs (AMD EPYC).", "r²SCAN single point with band energies, 6 runs (12 atoms, 432 k-points): from 6 s (bands at 144 k-points) to 16 s (bands at 320 k-points) on 16 vCPUs (AMD EPYC), summing to 67 s.", "BoltzTraP2, band interpolation and Boltzmann transport, 4 runs (12 atoms, 6 bands): from 3 s (54 irreducible k-points) to 7 s (644 irreducible k-points) on 4 vCPUs (Intel Xeon), summing to 18 s.", "Together these used 20 vCPU-minutes."]}}